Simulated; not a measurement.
{"formula": "Na3La2UTe6", "space_group": "C2/m", "property": "band gap", "method": {"name": "HSE06, without phonons or spin–orbit coupling", "program": "dft", "known_error": "We have no test on such magnets, and in our tests on four magnetic dioxides of actinides HSE06 missed the measured gap by 0.3 eV on average."}, "notes": ["Whether the gap is direct is judged in the zone of the magnetic cell, which is twice as large as the crystal's primitive cell and folds its bands.", "Spin–orbit coupling, which is left out, splits a partly filled f shell, and may change this gap markedly.", "The remaining notes are on the crystal's structure and ground state.", "A partly filled 5f shell has several states in r²SCAN, and a calculation can end in one that is up to 0.1 eV per atom above the lowest, with another gap and another ranking of the magnetic orders.", "The ground state's moments on uranium are the spins alone, without the orbital moments that spin–orbit coupling brings. The real moments on uranium, and their order, may be quite different, or they may vanish.", "r²SCAN+rVV10 can choose the wrong magnetic order, or give one to a crystal that really has none."], "caution": "The crystal's structure or ground state is in some doubt; see the notes after the results.", "structure": {"cell": {"a": 19.87, "b": 4.589, "c": 9.106, "beta": 102.61}, "sites": [["Na", "2a", 0, 0, 0], ["Na", "4i", 0.3326, 0, 0.667], ["La", "4i", 0.3339, 0, 0.1679], ["U", "2c", 0, 0, 0.5], ["Te", "4i", 0.1642, 0, 0.583], ["Te", "4i", 0.1675, 0, 0.0814], ["Te", "4i", 0.5, 0, 0.2567]], "relaxed_in": "r²SCAN+rVV10", "starting_structure": "a calculated one from the Alexandria database"}, "values": {"band_gap_eV": 1.35, "gap_type": "indirect", "least_direct_gap_eV": 1.38, "band_gap_with_spin_orbit_eV": null}, "ground_state": {"method": "r²SCAN+rVV10", "program": "dft", "energy_above_hull_meV_per_atom": 1, "band_gap_eV": 0.57, "band_gap_with_spin_orbit_eV": 0.41, "magnetic_order": "antiferromagnetic"}, "notes_on_the_results": {"notes": ["HSE06 with spin–orbit coupling isn't set up here for magnets. The change that the coupling makes in r²SCAN+rVV10 would leave a gap of 1.19 eV, but what it does to this partly filled shell there needn't hold in HSE06.", "The remaining notes are on the crystal's structure and ground state.", "The ground state's band edges weren't searched for again with spin–orbit coupling, so its gap with that may be too wide."]}, "run_times": {"this_property": ["HSE06 single point with band energies, 2 runs (24 atoms, 12 k-points, bands at 7 k-points, spin-polarised): 36 to 50 min each on 32 vCPUs (Intel Xeon).", "PBEsol+U single point, with its SCF unconverged (24 atoms, 4 k-points, spin-polarised): 23 min on 4 vCPUs (Intel Xeon).", "PBEsol+U single point (24 atoms, 4 k-points, spin-polarised): 10 min on 16 vCPUs (Intel Xeon).", "PBEsol+U single point (24 atoms, 4 k-points, spin-polarised): 36 s on 4 vCPUs (Intel Xeon).", "PBEsol+U search for the lowest filling of the orbitals (24 atoms, 4 k-points, spin-polarised, light settings): 21 min on 4 vCPUs (Intel Xeon).", "Together these used 52 vCPU-hours."]}}